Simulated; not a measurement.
{"formula": "LiBa2AlS4", "space_group": "P2_1/m", "property": "lattice thermal conductivity", "of": {"temperature_K": 600}, "method": {"name": "the phonons' Boltzmann equation with three-phonon, four-phonon and isotope scattering, and wave-like tunnelling between branches, on forces from r²SCAN+rVV10", "program": "The DFT code, phono3py 4.13 and FourPhonon 1.3, with our own scripts for the force constants", "known_error": "In our tests near 300 K, some in PBEsol, crystals that were too anharmonic for this method or had imaginary modes came out at 0.3 to 4 times the measured value."}, "notes": ["The crystal is taken as perfectly ordered, and any mixing of its elements on one kind of site, as in a solid solution, would usually lower the conductivity, and greatly if their masses differ widely.", "An element's sites are numbered in the order in which the structure lists them.", "Wavevectors q are in the reciprocal axes of the conventional cell.", "The remaining notes are on the crystal's structure and ground state.", "The gap in r²SCAN+rVV10 is typically 20 to 30% too narrow, by our tests."], "caution": "Some of these results are doubtful; see the notes after them.", "values": {"conductivity_W_per_m_K": null}, "structure": {"cell": {"a": 7.207, "b": 6.938, "c": 8.212, "beta": 106.55}, "sites": [["Li", "2e", 0.2179, 0.25, 0.3054], ["Ba", "2e", 0.741, 0.25, 0.4355], ["Ba", "2e", 0.7604, 0.25, 0.9406], ["Al", "2e", 0.2203, 0.25, 0.8028], ["S", "2e", 0.3911, 0.25, 0.0807], ["S", "2e", 0.3998, 0.25, 0.6157], ["S", "4f", 0.0128, 0.0027, 0.7465]], "relaxed_in": "r²SCAN+rVV10", "starting_structure": "a calculated one from the Open Quantum Materials Database"}, "ground_state": {"method": "r²SCAN+rVV10", "program": "dft", "energy_above_hull_meV_per_atom": 0, "magnetic_order": "none"}, "notes_on_the_results": {"notes": ["The conductivity isn't settled, since at 600 K the calculated widths of its phonons are on average 10.4% of their frequencies, and we trust this perturbation theory only up to 8%. Without four-phonon scattering, whose calculated rates are unsure once they are so high, the mean width would be 6.3%. The fitted force constants give no imaginary phonon.", "The solution itself came to 0.76 W/(m K), as a mean over directions. That and the figures below may be far off, and count as no values. In our tests, crystals that were too anharmonic mostly came out at 0.4 to 0.9 times their measured conductivities, but CuI at 4 times. The force constants were fitted to the forces in 86 randomly displaced supercells, with Born charges found by perturbation theory with r²SCAN.", "By direction, the solution came to 0.74 W/(m K) along a, 0.76 along b and 0.81 along c, and its principal values are 0.68, 0.76 and 0.84. The lowest lies 24° from the normal to b and c.", "The heat capacity is 1.64 MJ/(m³ K). In displacements as large as classical thermal motion's, the cubic forces are 27% of the harmonic ones. The strongest bonds set that figure, which says little of a loosely held atom. Over all the modes, most of which carry little heat, the phonons' widths are on average 10.4% of their frequencies, and would be 6.3% without four-phonon scattering. Four-phonon collisions make 27% of the scattering of those that carry the heat.", "Half of the heat is carried by phonons below 36 cm⁻¹, and nine tenths below 219, in a spectrum that reaches 504. Half is carried by free paths of over 9.6 nm, in modes that hold 0.46% of the heat capacity. Half is carried by phonons that are faster than 2.3 km/s, and half by those that live longer than 3.9 ps. These medians follow whichever modes still carry the heat, so more scattering can raise them.", "By frequency, in steps of 50 cm⁻¹ from zero, the shares of the heat are 63, 15, 4, 6, 3, 1, 2, 1 and 3%, with 3% above 450. By branch, counted from the lowest at each wavevector, the first 6 carry 18, 33, 14, 1, 2 and 3%, and the other 42 together 30%.", "These are the 8 modes with the largest shares of the heat on this mesh of 441 wavevectors, each with its number of equivalent wavevectors, its frequency, speed and lifetime, and their joint share: branch 3 at q = (1/7, 0, 0), ×2, 32 cm⁻¹, 4.5 km/s, 18 ps, 7.0%; branch 2 at q = (1/7, 0, −1/7), ×2, 19 cm⁻¹, 2.4 km/s, 69 ps, 7.0%; branch 2 at q = (0, 0, 1/7), ×2, 19 cm⁻¹, 3.4 km/s, 16 ps, 3.0%; branch 2 at q = (0, 1/9, 0), ×2, 14 cm⁻¹, 2.6 km/s, 25 ps, 2.5%; branch 1 at q = (0, 1/9, 1/7), ×4, 21 cm⁻¹, 2.8 km/s, 9.4 ps, 2.1%; branch 3 at q = (1/7, 1/9, 0), ×4, 36 cm⁻¹, 3.8 km/s, 4.7 ps, 2.0%; branch 1 at q = (1/7, 1/9, −1/7), ×4, 22 cm⁻¹, 2.3 km/s, 13 ps, 2.0%; branch 3 at q = (0, 1/9, 0), ×2, 24 cm⁻¹, 4.3 km/s, 7.3 ps, 1.9%. The modes nearest Γ also stand for the longer waves that the mesh misses, so their shares, and those of the lowest frequencies, depend on the mesh. The four-phonon rates are sampled at random, so the lifetime and share of a mode that is scattered mostly that way can be far off.", "It would be 42% higher without four-phonon scattering, the same with one isotope of each element, and the same by relaxation times, which treat every collision as resisting the flow. Tunnelling between modes gives 31% of it, or 0.24 W/(m K), which is left out of the shares of the heat above. Our own correction for the longest sound waves, which phono3py's mesh samples poorly, gives 12% of the conductivity. In grains of 100 nm, whose walls scatter every phonon, it is 0.66 W/(m K), or 87% as much. That includes 0.24 W/(m K) of tunnelling, which was calculated again with the walls' scattering added to the modes' widths. Of the heat in those grains, tunnelling aside, half is carried below 43 cm⁻¹ and nine tenths below 297, and the lowest three branches carry 56%. With tunnelling, the conductivity within such a grain is 0.59 W/(m K) along a, 0.70 along b and 0.70 along c. Tunnelling isn't calculated again for the mean values without four-phonon scattering and with one isotope of each element, but is held at 0.24 W/(m K).", "By the fitted force constants, the lowest optical mode at Γ is 38 cm⁻¹, moving the atoms mostly along b, with 75% of its kinetic energy on S (35% on S1 and 27% on S2) and 21% on Ba (11% on Ba2 and 10% on Ba1); and the lowest mode of the waves that double the cell, at q = (1/2, 0, 0), is 20 cm⁻¹, moving the atoms mostly along b, with 83% of its kinetic energy on Ba (44% on Ba2 and 39% on Ba1) and 14% on S (14% on S3). Under 40 cm⁻¹ the fit can be off by tens of cm⁻¹, and can hide a weak instability. A mode can be low because its atoms are heavy, so these shares needn't show which atom is held most loosely.", "At 600 K its phonons are strongly damped. Heat then also shifts their frequencies, which is left out, and can change the value by a third or more.", "A separate calculation of its harmonic spectrum, by frozen waves, found no imaginary mode at its own wavevectors."]}, "run_times": {"this_property": ["Drawing of randomly displaced supercells: 2 s on 4 vCPUs (AMD EPYC).", "r²SCAN+rVV10 single point, 90 runs: from 7 s (80 atoms, 3 k-points) to 33 s (80 atoms, 12 k-points) on 16 vCPUs, summing to 19 min.", "r²SCAN DFPT permittivity and Born charges with their ground state (16 atoms, 40 k-points, further k-points of its own for the field's response): 30 s on 16 vCPUs (AMD EPYC).", "phono3py and FourPhonon, phonon Boltzmann transport with three-phonon scattering and randomly sampled four-phonon processes, after a fit of force constants to given forces (16 atoms, 441 three-phonon q-points): 5.3 min on 16 vCPUs (AMD EPYC).", "Together these used 6.6 vCPU-hours."]}}